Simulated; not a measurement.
{"property": "binding energies and charge levels of a defect pair", "host": "zinc-blende GaP", "formula": "GaP", "space_group": "F-43m", "defect": "Cd on a site of Ga next to a vacancy of P", "symbol": "Cd_Ga–v_P", "method": "The defects' values and the gaps are calculated by DFT, and not measured. The main ones are the hybrid HSE06's, with r²SCAN's beside them where those were obtained. The program is the DFT code, a plane-wave PAW code, at 420 eV, with one mean-value k-point in each supercell. In every functional the cell is held at r²SCAN's lattice, and the host's sites and the distances between them are r²SCAN's. At each charge r²SCAN relaxed many starts in the small cell (sites, bonds made or broken, spins and random moves), and the best of those in the main cell. HSE06 then relaxed the best few at the charges that might be stable, with further starts where a carrier might settle on one atom. In the main cell the lowest states' energies add r²SCAN's change from that k-point to a 2×2×2 mesh. Charged cells have Kumagai and Oba's correction (Phys. Rev. B 89, 195205), by our own code, with the static permittivity. Band edges are the perfect crystal's in the same functional, a hybrid's from a coarse mesh plus r²SCAN's change to a fine one, and they aren't shifted to the measured gap. As a check of the size, r²SCAN's lowest structures were relaxed again in the large cell. There is no spin–orbit coupling, dispersion term or vibrational energy. Each run's spin is collinear and fixed. Open shells with no net spin were tried only on dangling bonds in a covalent crystal, or where some moments had turned over by themselves. Holes on separate anions were mostly tried only with parallel spins, so their net spin is undecided.", "known_error": "Against 60 measured levels of pairs, most of them in Si and none a deep one in an oxide, this method's HSE06 missed by 0.09 eV on average and by at most 0.42, so close levels or spins may be in the wrong order, and 14 of the 60 came out metastable or at or beyond a band's edge. Against 18 measured binding energies HSE06 missed by 0.21 eV on average and by at most 0.74, nearly always binding too strongly. Other functionals' values weren't checked against measurements. Levels in wide-gap oxides and nitrides are probably less sure, since they move with the share of exact exchange. The large cell moved about 95% of r²SCAN's levels and bindings by 0.09 eV or less, though it tends to move a layered host's further. Searching 61 defects again, with three times the random moves, found a lower state in HSE06 for 5 of them, by 0.2 to 0.5 eV, and at 7 of 183 stable charges.", "definitions": "The two parts are nearest neighbours of their kinds of site, and an interstitial lies beside its partner or on an atom beside it. A binding energy is the separate parts' energy less the pair's, so it's positive where they attract. At a fixed charge the parts share it in the cheapest way that their counted states allow, which may leave a hole (h⁺) or an electron (e⁻) to the crystal. At a given Fermi level each has its own stable charge, and electrons come and go at that level. A neutral defect is the lowest of its neutral state and its charged ones with their carriers given to the crystal, at the band's edge or self-trapped. Each charge has the lowest sites, shape and spin that were found for it, so a level may join states on unlike sites. Levels are thermodynamic. Stable charges, structures and unlabelled values are HSE06's. A level at or just beyond an edge is of a localised state, and may lie inside the real gap, above all where HSE06's is too narrow. Another functional's values are for the same charges, from its own valence band, and may lie outside its own gap. They're left out where no such state was obtained in it, or its lowest isn't counted. A state isn't counted if a carrier has over 30% of its weight spread on the far half of the atoms, so shallow, hydrogen-like levels are missing, and such a donor or acceptor shows as charged across the gap. Nor is one in which the host breaks down at an extreme charge, by joining its anions with more holes than the parts bring or by further atoms leaving their sites, though most that have a milder charge's shape do count, as do most pairs with v_O at +2. Such states weren't searched in full. A state's energy is its cell's less the perfect cell's, with its electrons exchanged at the valence band's top and no reservoir for its atoms. Its nearest atoms are in Å from its middle. An atom's moment is the spin in its share of the cell, which can be a neighbour's dangling bond's. A small v is a vacancy.", "notes_with_values_in_HSE06_unless_they_name_another_method": ["Some of these results are doubtful; see the notes after them."], "band_gap_eV": {"HSE06": 2.24, "r2SCAN": 1.84}, "binding_energies": {"at_fixed_charge": [{"reaction": "Cd_Ga(-1) + v_P(+3) → Cd_Ga–v_P(+2)", "binding_eV": {"HSE06": 1.57, "r2SCAN": 1.53, "r2SCAN_in_the_large_cell": 1.51}}, {"reaction": "Cd_Ga(-1) + v_P(+1) → Cd_Ga–v_P(0)", "binding_eV": {"HSE06": 1.32, "r2SCAN": 1.33, "r2SCAN_in_the_large_cell": 1.32}}, {"reaction": "Cd_Ga(-1) + v_P(0) → Cd_Ga–v_P(-1)", "binding_eV": {"HSE06": 1.07, "r2SCAN": 1.1, "r2SCAN_in_the_large_cell": 1.11}}, {"reaction": "Cd_Ga(-1) + v_P(-1) → Cd_Ga–v_P(-2)", "binding_eV": {"HSE06": 0.42, "r2SCAN": 0.46, "r2SCAN_in_the_large_cell": 0.46}}], "by_fermi_level_in_HSE06": [{"fermi_level": "the valence band's top", "reaction": "Cd_Ga(-1) + v_P(+3) → Cd_Ga–v_P(+2)", "binding_eV": {"HSE06": 1.57}}, {"fermi_level": "mid-gap", "reaction": "Cd_Ga(-1) + v_P(+1) → Cd_Ga–v_P(0)", "binding_eV": {"HSE06": 1.32}}, {"fermi_level": "the conduction band's bottom", "reaction": "Cd_Ga(-1) + v_P(-3) → Cd_Ga–v_P(-2) + 2 e⁻", "binding_eV": {"HSE06": 0.1}}], "between_neutral_defects_in_HSE06": {"binding_eV": {"HSE06": 2.62}, "with_their_carriers_in_the_crystal": ["Cd_Ga(-1)"]}}, "stable_charges_in_HSE06": [2, 0, -1, -2], "charge_transition_levels": [{"transition": "(+2/0)", "above_valence_band_eV": {"HSE06": 0.29, "r2SCAN": -0.02, "r2SCAN_in_the_large_cell": -0.02}, "below_conduction_band_in_HSE06_eV": 1.94}, {"transition": "(0/-1)", "above_valence_band_eV": {"HSE06": 1.55, "r2SCAN": 1.2, "r2SCAN_in_the_large_cell": 1.19}, "below_conduction_band_in_HSE06_eV": 0.69}, {"transition": "(-1/-2)", "above_valence_band_eV": {"HSE06": 1.65, "r2SCAN": 1.41, "r2SCAN_in_the_large_cell": 1.41}, "below_conduction_band_in_HSE06_eV": 0.59}], "levels_of_metastable_charges_between": [{"transition": "(+2/+1)", "above_valence_band_eV": {"HSE06": 0.49, "r2SCAN": 0.16}, "below_conduction_band_in_HSE06_eV": 1.75}, {"transition": "(+1/0)", "above_valence_band_eV": {"HSE06": 0.1, "r2SCAN": -0.2}, "below_conduction_band_in_HSE06_eV": 2.14}], "parts_alone": {"Cd_Ga": {"stable_charges_in_HSE06": [-1], "charge_transition_levels": []}, "v_P": {"stable_charges_in_HSE06": [3, 1, -1, -3], "charge_transition_levels": [{"transition": "(+3/+1)", "above_valence_band_eV": {"HSE06": 0.17, "r2SCAN": -0.11, "r2SCAN_in_the_large_cell": -0.11}, "below_conduction_band_in_HSE06_eV": 2.07}, {"transition": "(+1/-1)", "above_valence_band_eV": {"HSE06": 1.15, "r2SCAN": 0.87, "r2SCAN_in_the_large_cell": 0.87}, "below_conduction_band_in_HSE06_eV": 1.09}, {"transition": "(-1/-3)", "above_valence_band_eV": {"HSE06": 2.08, "r2SCAN": 1.74, "r2SCAN_in_the_large_cell": 1.75}, "below_conduction_band_in_HSE06_eV": 0.16}], "levels_of_metastable_charges_between": [{"transition": "(+3/+2)", "above_valence_band_eV": {"HSE06": 0.25, "r2SCAN": -0.07, "r2SCAN_in_the_large_cell": -0.06}, "below_conduction_band_in_HSE06_eV": 1.98}, {"transition": "(+2/+1)", "above_valence_band_eV": {"HSE06": 0.09, "r2SCAN": -0.16, "r2SCAN_in_the_large_cell": -0.16}, "below_conduction_band_in_HSE06_eV": 2.15}, {"transition": "(+1/0)", "above_valence_band_eV": {"HSE06": 1.31, "r2SCAN": 0.98, "r2SCAN_in_the_large_cell": 0.97}, "below_conduction_band_in_HSE06_eV": 0.93}, {"transition": "(0/-1)", "above_valence_band_eV": {"HSE06": 1.0, "r2SCAN": 0.77, "r2SCAN_in_the_large_cell": 0.76}, "below_conduction_band_in_HSE06_eV": 1.24}, {"transition": "(-1/-2)", "above_valence_band_eV": {"HSE06": 2.12, "r2SCAN": 1.75, "r2SCAN_in_the_large_cell": 1.76}, "below_conduction_band_in_HSE06_eV": 0.12}, {"transition": "(-2/-3)", "above_valence_band_eV": {"HSE06": 2.04, "r2SCAN": 1.73, "r2SCAN_in_the_large_cell": 1.73}, "below_conduction_band_in_HSE06_eV": 0.2}]}}, "states": [{"method": "HSE06, with r²SCAN's change to the finer mesh in its energy", "charge": 2, "stable_for_fermi_levels_eV": [0.0, 0.29], "net_spin_μB": 0, "structure": "One Cd lies 0.32 Å from a 4-fold site of Ga, with 3 P at 2.44 Å. A 4-fold site of P is empty, 2.68 Å from the Cd.", "energy_eV": {"HSE06": -3715.483}, "of_which_Kumagai_Oba_correction_eV": 0.369, "nearest_atoms": ["Cd -0.77 -0.77 -0.77", "P -2.02 0.91 -2.02", "P 0.91 -2.03 -2.02", "P -2.02 -2.02 0.91", "Ga -0.92 2.43 2.43", "Ga 2.43 2.43 -0.92", "Ga 2.43 -0.92 2.43"]}, {"method": "HSE06, with r²SCAN's change to the finer mesh in its energy", "charge": 1, "stable_for_fermi_levels_eV": null, "net_spin_μB": 1, "structure": "One Cd lies on a 4-fold site of Ga, with 3 P at 2.49 Å. A 4-fold site of P is empty, 2.28 Å from the Cd. Its largest moments, in μB, are 0.19 on Ga, 0.19 on Ga, 0.15 on Ga and 0.13 on Cd.", "energy_eV": {"HSE06": -3714.992}, "of_which_Kumagai_Oba_correction_eV": 0.079}, {"method": "HSE06, with r²SCAN's change to the finer mesh in its energy", "charge": 0, "stable_for_fermi_levels_eV": [0.29, 1.55], "net_spin_μB": 0, "structure": "One Cd lies 0.74 Å from a 4-fold site of Ga, with 3 P at 2.62 to 2.63 Å and 3 Ga at 3.19 to 3.35 Å. A 4-fold site of P is empty, 1.62 Å from the Cd.", "energy_eV": {"HSE06": -3714.894}, "of_which_Kumagai_Oba_correction_eV": 0, "nearest_atoms": ["Cd -0.47 -0.46 -0.47", "Ga 1.77 1.77 -0.88", "Ga -0.88 1.77 1.77", "Ga 1.87 -0.97 1.86", "P -2.20 0.49 -2.20", "P 0.49 -2.20 -2.19", "P -2.19 -2.20 0.49"]}, {"method": "HSE06, with r²SCAN's change to the finer mesh in its energy", "charge": -1, "stable_for_fermi_levels_eV": [1.55, 1.65], "net_spin_μB": 1, "structure": "One Cd lies 0.82 Å from a 4-fold site of Ga, with 3 P at 2.64 to 2.68 Å and 3 Ga at 3.02 to 3.08 Å. A 4-fold site of P is empty, 1.54 Å from the Cd. Its largest moments, in μB, are 0.32 on Ga.", "energy_eV": {"HSE06": -3713.345}, "of_which_Kumagai_Oba_correction_eV": 0.125, "nearest_atoms": ["Cd -0.44 -0.46 -0.44", "Ga 1.61 1.79 -0.84", "Ga -0.85 1.79 1.61", "Ga 1.68 -0.91 1.68", "P -2.21 -2.20 0.47", "P 0.47 -2.20 -2.21", "P -2.21 0.47 -2.21"]}, {"method": "HSE06, with r²SCAN's change to the finer mesh in its energy", "charge": -2, "stable_for_fermi_levels_eV": [1.65, 2.24], "net_spin_μB": 0, "structure": "One Cd lies 0.71 Å from a 4-fold site of Ga, with 3 P at 2.57 to 2.73 Å and 3 Ga at 2.77 to 3.23 Å. A 4-fold site of P is empty, 1.73 Å from the Cd. Of the host's other atoms, these have drawn together: Ga–Ga from 3.85 to 2.79 Å.", "energy_eV": {"HSE06": -3711.696}, "of_which_Kumagai_Oba_correction_eV": 0.448, "nearest_atoms": ["Cd 0.61 0.44 -0.44", "Ga -2.06 -1.39 -0.58", "Ga -2.06 0.59 1.39", "Ga 0.79 -1.52 1.52", "P 2.15 -0.49 -2.28", "P 2.15 2.28 0.49", "P -0.60 2.17 -2.17"], "next_state_found": {"method": "HSE06, with r²SCAN's change to the finer mesh in its energy", "higher_by_eV": {"HSE06": 0.14}, "net_spin_μB": 2, "structure": "One Cd lies 0.94 Å from a 4-fold site of Ga, with 3 P at 2.70 to 2.71 Å and 3 Ga at 2.90 to 2.92 Å. A 4-fold site of P is empty, 1.42 Å from the Cd. Its largest moments, in μB, are 0.30 on Ga, 0.30 on Ga, 0.30 on Ga and 0.11 on Cd."}}, {"method": "HSE06, with r²SCAN's change to the finer mesh in its energy", "charge": -3, "stable_for_fermi_levels_eV": null, "net_spin_μB": 1, "structure": "One Cd lies between the sites, with 3 P at 2.71 to 2.79 Å and 3 Ga at 2.71 to 2.83 Å. A 4-fold site of P is empty, 1.36 Å from the Cd. A 4-fold site of Ga is empty, 1.00 Å from the Cd. The two empty sites are 2.36 Å apart. Its largest moments, in μB, are 0.20 on Ga and 0.20 on Ga.", "energy_eV": {"HSE06": -3709.312}, "of_which_Kumagai_Oba_correction_eV": 0.972}, {"method": "HSE06, with r²SCAN's change to the finer mesh in its energy", "charge": -4, "stable_for_fermi_levels_eV": null, "net_spin_μB": 0, "structure": "One Cd lies between the sites, with 3 Ga at 2.68 to 2.71 Å and 3 P at 2.75 to 2.80 Å. A 4-fold site of P is empty, 1.27 Å from the Cd. A 4-fold site of Ga is empty, 1.10 Å from the Cd. The two empty sites are 2.36 Å apart.", "energy_eV": {"HSE06": -3706.757}, "of_which_Kumagai_Oba_correction_eV": 1.691}], "search": {"charges_tried": [-4, -3, -2, -1, 0, 1, 2, 3, 4], "r2SCAN_relaxations_in_the_small_cell": 350, "r2SCAN_relaxations_in_the_main_cell": 53, "HSE06_relaxations": 21}, "host_crystal": {"lattice": "relaxed in r²SCAN", "primitive_cell_Å": ["2.7255 -2.7255 0.0000", "-2.7255 0.0000 -2.7255", "2.7255 2.7255 0.0000"], "atoms_Å": ["Ga 0.0000 0.0000 0.0000", "P 1.3628 -1.3628 -1.3627"], "static_permittivity_in_r2SCAN_xx_yy_zz": [11.4, 11.4, 11.4], "supercells": {"small": {"atoms": 64, "nearest_image_Å": 10.9}, "main": {"atoms": 216, "nearest_image_Å": 16.4, "matrix": [[-3, -6, -3], [-3, 0, 3], [-3, 0, -3]], "k_point": [0.23, -0.23, -0.25]}, "large": {"atoms": 512, "nearest_image_Å": 21.8}}}, "notes_on_the_results": {"notes_with_values_in_HSE06_unless_they_name_another_method": ["v_P(-3) is metastable: in r²SCAN the same atoms are 0.50 eV lower as another defect, which isn't counted and wasn't itself searched. There: One Ga lies on a 4-fold site of P, with 3 Ga at 2.39 Å. A 4-fold site of Ga is empty, 2.23 Å from the Ga.", "In r²SCAN, at some Fermi levels, the atoms of v_P are lower as another defect of charge -3, which isn't counted. There: One Ga lies on a 4-fold site of P, with 3 Ga at 2.39 Å. A 4-fold site of Ga is empty, 2.23 Å from the Ga.", "The search of v_P(-3) was cut short, or few of its relaxations ended as this defect, so a lower state may be missing."]}, "run_times": ["search of many r²SCAN relaxations, four at a time, in the small cell, 14 runs (63 to 64 atoms): 449 to 1,801 s each on 16 vCPUs (AMD EPYC, Intel Xeon).", "r²SCAN relaxation, in the main cell, 55 runs: 4 to 11 s each on one H100.", "HSE06 band edges, in the primitive cell (2 atoms): 6 s on 32 vCPUs (AMD EPYC).", "r²SCAN band edges, in the primitive cell, 2 runs (2 atoms): 5 to 24 s each on 32 vCPUs (AMD EPYC).", "HSE06 relaxation, in the main cell, 22 runs: 10 to 64 s each on one H100.", "r²SCAN single point, in the main cell on 2×2×2 k-points, 19 runs: 7 to 14 s each on one H100.", "r²SCAN single point, in the main cell, 8 runs: 4 to 6 s each on one H100.", "r²SCAN relaxation, in the large cell, 6 runs: 11 to 34 s each on one H100."]}